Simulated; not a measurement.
{"formula": "HgGa2O4", "space_group": "Fd-3m", "property": "orbital make-up of the electronic states", "method": {"name": "r²SCAN, with Löwdin's projections of the states", "program": "our DFT code", "known_error": "In our tests on 61 crystals, our DFT code and VASP agreed within 0.05 eV on a centre and 1 point on a share nine times in ten, but another choice of orbitals often changes a share by 10 to 60% of itself, and typically moves a centre by 0.1 eV, or by 0.3 for an early metal's d and 0.7 for a metal's p."}, "notes": ["Our DFT code projects the states on free atoms' orbitals, made orthogonal by Löwdin's method, and our own script averages over energy, so counts and shares are approximate.", "A shell's centre is the mean energy of the middle 80% of its filled states, over all its element's atoms, and its marks are the means around their 10% and 90% points. Its count includes its share of the bonds, so a formally empty shell has one too.", "What a shell has below the lowest energy that is counted, as in the 2s bands of N, O and F, is left out, so its count can be short.", "Energies are from the valence-band top, and states are counted down to −12 eV, or −17 for Hg 5d and Ga 4s. A shell may have gaps between its marks, so its centre is a mean and needn't be a level. Weight in a distant band can pull a mark far out, and the centre too.", "The shares of the highest filled and the lowest empty state are means over any states that are degenerate with them. Those within 0.3 eV can differ, since a flatter band nearby can outweigh that state.", "These states are calculated without spin–orbit coupling, which would split Hg 5d.", "The remaining notes are on the crystal's structure and ground state.", "The gap in r²SCAN is typically 20 to 30% too narrow, by our tests."], "caution": "Some of these results are doubtful; see the notes after them.", "structure": {"origin_choice": 2, "cell": {"a": 8.693}, "sites": [["Hg", "8a", 0.125, 0.125, 0.125], ["Ga", "16d", 0.5, 0.5, 0.5], ["O", "32e", 0.2702, 0.2702, 0.2702]], "relaxed_in": "r²SCAN", "starting_structure": "a calculated one from the Materials Project"}, "values": {"filled_shells": {"Hg 5d": {"electrons_per_atom": 9.9, "centre_eV": -4.54, "lower_mark_eV": -6.1, "upper_mark_eV": -1.5}, "Ga 4s": {"electrons_per_atom": 0.5, "centre_eV": -5.62, "lower_mark_eV": -6.4, "upper_mark_eV": -3.3}, "Ga 4p": {"electrons_per_atom": 0.7, "centre_eV": -3.52, "lower_mark_eV": -5.7, "upper_mark_eV": -1.6}, "O 2p": {"electrons_per_atom": 5.0, "centre_eV": -2.64, "lower_mark_eV": -5.9, "upper_mark_eV": -0.4}}, "shares_within_0.3_eV_of_the_valence_band_top_percent": {"O 2p": 80, "Hg 5d": 16, "the rest": 3}, "shares_within_0.3_eV_of_the_conduction_band_bottom_percent": {"Ga 4s": 22, "O 2p": 12, "Ga 4p": 1, "the rest": 65}, "shares_of_the_highest_filled_state_percent": {"O 2p": 80, "Hg 5d": 17, "the rest": 2}, "shares_of_the_lowest_empty_state_percent": {"Ga 4s": 25, "O 2p": 3, "the rest": 72}}, "ground_state": {"method": "r²SCAN", "program": "our DFT code", "energy_above_hull_meV_per_atom": 48, "magnetic_order": "none"}, "notes_on_the_results": {"notes": ["The rest of the states lies in shells that aren't named, such as most elements' outer s, or in no orbital, as between the atoms. At the conduction-band bottom it is so large that the named shells are a poor description. Most metals' empty p shells aren't projected on, so their neighbours' counts and shares take in part of that weight.", "The remaining notes are on the crystal's structure and ground state.", "Another structure of this formula, one from the Materials Project in space group Pnma, lies 16 meV per atom below the crystal."]}, "run_times": {"this_property": ["Our DFT code, r²SCAN single point with density of states (14 atoms, 5×5×5 k-mesh, 11×11×11 k-mesh for the density of states): 7 s on 16 vCPUs (Intel Xeon)."]}}